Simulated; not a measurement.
{"formula": "CeRu4P12", "space_group": "Im-3", "property": "the gap and the moments in a hybrid functional", "method": {"name": "a hybrid functional, starting from the crystal as relaxed in r²SCAN", "program": "dft", "settings": {"hybrid": "B3LYP"}, "run_in": "B3LYP", "as_run": ["The DFT code calculated the crystal as relaxed in r²SCAN, with no atom moved and in its magnetic order, in B3LYP, which has 20% exact exchange at every range, with parameters fitted to molecules."], "in_general": "Bands and any moments are made self-consistent in the hybrid from the ground state's magnetic order, with atoms held and without spin–orbit coupling. The less a crystal screens, the more exact exchange it needs. In our tests against 125 nonmagnetic solids' measured gaps, HSE06 was mostly nearer where PBE0 gave under 5 eV, which averaged 0.5 too wide. PBE0 was nearer above. Beyond 6.5 eV both fell short. The DFT code gives the levels and the moments, and our own scripts find the band edges among them."}, "notes": ["The DFT code calculated the crystal as relaxed in r²SCAN, with no atom moved and in its magnetic order, in B3LYP, which has 20% exact exchange at every range, with parameters fitted to molecules."], "values": {"band_gap_by_B3LYP_in_eV": 0.63}, "structure": {"cell": {"a": 8.065}, "sites": [["Ce", "2a", 0, 0, 0], ["Ru", "8c", 0.25, 0.25, 0.25], ["P", "24g", 0, 0.1436, 0.3567]], "relaxed_in": "r²SCAN", "starting_structure": "a calculated one from the Materials Project"}, "notes_on_the_results": {"notes": ["Band gap (B3LYP): 0.63 eV, indirect. The least direct gap is 0.73 eV. That is in the zone of the magnetic cell, which is twice as large as the crystal's primitive cell and folds its bands. r²SCAN's own gap is 0.41 eV, and its least direct gap is 0.51 eV.", "Moments in B3LYP: Ce 0.91 (0.69 before) μB, with a net moment of 0.00 μB per formula unit."]}, "run_times": {"this_calculation": ["B3LYP single point (34 atoms, 3×3×3 k-mesh, spin-polarised): 11 min on 16 vCPUs (Intel Xeon).", "B3LYP single point (34 atoms, 3×3×3 k-mesh, spin-polarised): 2.4 min on 32 vCPUs (Intel Xeon).", "B3LYP single point with band energies, 2 runs (34 atoms, 3×3×3 k-mesh, bands at 4 k-points, spin-polarised): 5.7 to 8.2 min each on 32 vCPUs (Intel Xeon).", "PBEsol+U single point, 2 runs (34 atoms, 2×2×2 k-mesh, spin-polarised): 33 to 52 s each on 4 vCPUs (AMD EPYC).", "PBEsol+U search for the lowest filling of the orbitals (34 atoms, 2×2×2 k-mesh, spin-polarised, light settings): 61 s on 4 vCPUs (AMD EPYC).", "Together these used 12 vCPU-hours."]}}